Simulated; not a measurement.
{"material": "amorphous SiO₂/largely crystalline HfO₂ with an oxide layer of 75% Sr and 25% B", "family": "dipole layers between amorphous silica and largely crystalline hafnia", "design": {"dopant": "B", "codopant": "Sr", "share": 75}, "added_cations_1e14_per_cm2": {"B": 1.81, "Sr": 5.44}, "method": "Learned potentials made this structure. NEP89 quenched the two films, and PET-MAD relaxed them, and then, with every mass set to 25 u, melted the middle of the stack at 5000 K, held it at 3200 K for 4.5 ps, cooled it to 1400 K in 9 ps and then to 100 K, and relaxed it. r²SCAN at 500 eV (PAW, Γ point, dipole correction) then relaxed it for up to 12 steps, towards 0.12 eV/Å. Atoms tagged 0 stayed where the potentials put them, and those tagged 2 moved as one body. The undoped stacks' and crystalline oxides' values were calculated beforehand in the DFT code, with the same PAW files. A threshold shift is the vacuum step of a blank, which is the same stack with a layer of HfO₂, less this stack's.", "check_against_measurements": "This method missed its check: for six elements, differences between mean shifts were 0.32 V off, where 0.25 was allowed and predicting no change gives 0.44. That supports a large change's direction, and not its size. The other quantities are unchecked. No measured shift was compared for B. Measured with Sr alone, in other stacks: the most negative of five caps of unknown dose (Kirsch et al., Applied Physics Letters, 2008), whose shifts were 0.25 to 0.6 V in size (Sivasubramani et al., VLSI Symposium 2007).", "limits": "There is no silicon channel, gate metal or fixed charge, and the layer was put at the interface by hand. The potentials have no explicit long-range electrostatics. PET-MAD's energies favour large dipoles more than r²SCAN's do, so it probably exaggerates differences between layers. The slab's free faces can set its gap. The melt's height is fixed by an assumed volume for each oxide, which the added thickness mostly repeats.", "note": "This is one small glass. Its step scatters from glass to glass by 0.6 to 1.2 V, depending on the layer, so only the mean of many is a prediction. A state's shares are as the DFT code divides it among the atoms, and another division would give other shares.", "zero_of_the_shifts": "The blank only adds HfO₂ to HfO₂, which should shift nothing, yet its vacuum step lies 0.26 ± 0.05 V from that of the stack with no layer, for an unknown cause. So the zero of these shifts is unsure by about that much, and those from the blank were mostly more negative than the measured ones.", "threshold_shift_of_all_cells_V": {"mean": -0.932, "standard_error": 0.089, "cells": 127, "mean_from_the_stack_with_no_layer": -0.661}, "r2SCAN": {"vacuum_step_hafnia_less_silica_eV": -0.075, "slab_gap_eV": 4.25, "highest_filled_state_shares": {"O": 0.95, "Si": 0.0, "Hf": 0.05, "B": 0.0, "Sr": 0.0}, "lowest_empty_state_shares": {"O": 0.72, "Si": 0.21, "Hf": 0.01, "B": 0.01, "Sr": 0.05}, "threshold_shift_V": -1.755, "largest_force_left_eV_per_angstrom": 0.09, "dopants": {"B": {"effective_coordination_number": 2.96, "oxygen_bond_angstrom": 1.371, "share_of_its_oxygens_on_Si": 0.67, "share_of_its_oxygens_on_Hf": 0.33}, "Sr": {"effective_coordination_number": 5.43, "oxygen_bond_angstrom": 2.517, "share_of_its_oxygens_on_Si": 0.4, "share_of_its_oxygens_on_Hf": 0.77}}, "Si_O_Si_bridges": 41, "oxygens_on_one_Si": 14, "O_O_bonds": 0}, "structure_from_the_learned_potentials": {"cell_angstrom": [10.5, 10.5, 29.0], "elements": "O O Si O O Si O O O O Si Si O Si O O Si Si Si O Si O O O Si Si O O O O Si Si O O O O Si O O O O O Si O Si Si O Si O O O O Si O O O O O O O O Si O Si Si Si O O Si O O O O O Hf O O O O O O Hf Hf Hf Hf O Hf Hf O O O O O O O Hf O Hf O O O O O O Hf O Hf Hf O O Hf O Hf O O O O O Hf Hf Hf O O Hf O O O Hf O O O Hf Hf O O Hf O O O O Hf Hf O O O B O O O Sr Sr B O O Sr Sr Sr O Sr O O", "tags": "10011100110111100111001010010100011010000001010000110001011001111111010121122121211112211111222221211221122211222122111111112222111221221211222211111111111111111", "positions_angstrom": [[0.866, 5.612, 16.596], [4.109, 6.675, 7.357], [1.584, 4.051, 7.881], [1.81, 4.24, 9.514], [6.024, 3.674, 10.681], [2.627, 4.46, 10.88], [2.352, 7.379, 5.604], [8.678, 5.124, 7.498], [3.9, 1.402, 10.233], [8.743, 3.43, 9.602], [1.629, 8.667, 6.325], [6.745, 4.891, 14.599], [3.184, 0.543, 12.695], [1.431, 9.46, 9.206], [8.866, 9.466, 12.068], [1.655, 8.47, 7.951], [7.398, 9.168, 8.414], [3.667, 9.95, 13.839], [9.286, 10.045, 10.622], [2.978, 3.145, 11.78], [3.836, 0.393, 6.182], [2.869, 3.189, 7.413], [4.983, 9.016, 13.486], [0.127, 3.354, 7.716], [1.481, 5.456, 13.489], [7.943, 5.652, 6.134], [7.91, 9.407, 5.314], [0.083, 9.215, 10.06], [6.96, 10.434, 7.493], [10.058, 3.568, 11.875], [5.672, 6.67, 7.777], [6.789, 10.482, 5.873], [5.194, 10.15, 5.632], [1.568, 0.566, 8.809], [5.292, 1.83, 12.397], [5.534, 3.272, 6.539], [0.906, 9.484, 14.564], [0.074, 8.82, 5.837], [6.182, 8.06, 8.473], [6.534, 6.389, 6.446], [7.602, 4.289, 5.261], [2.514, 9.981, 5.93], [3.943, 3.288, 6.183], [2.949, 9.474, 9.882], [9.007, 8.393, 6.039], [6.308, 3.041, 12.144], [3.984, 0.674, 7.788], [2.973, 6.073, 6.351], [8.116, 2.613, 7.164], [3.692, 1.853, 5.428], [7.813, 2.444, 12.025], [1.905, 5.51, 11.905], [9.042, 3.619, 8.012], [3.614, 4.779, 5.529], [7.008, 1.477, 5.228], [6.358, 6.255, 11.265], [8.846, 6.849, 5.487], [1.167, 4.033, 14.118], [8.043, 10.086, 14.193], [8.65, 8.45, 7.638], [5.913, 5.393, 8.745], [3.19, 0.475, 9.162], [9.602, 1.126, 10.65], [9.125, 2.651, 10.997], [3.796, 1.735, 11.81], [5.637, 5.205, 10.318], [2.287, 9.01, 13.83], [4.005, 5.301, 10.581], [7.038, 2.917, 5.998], [7.934, 9.708, 9.806], [1.665, 5.462, 7.102], [5.984, 4.143, 13.288], [0.486, 6.054, 23.765], [8.288, 4.639, 14.241], [2.904, 4.506, 19.57], [8.126, 7.796, 21.757], [5.405, 0.8, 21.952], [1.626, 6.453, 19.29], [8.17, 2.544, 23.711], [3.888, 0.658, 17.875], [0.48, 2.554, 23.77], [5.286, 9.534, 17.884], [2.963, 7.88, 19.604], [0.0, 5.817, 18.316], [6.774, 8.479, 14.473], [0.478, 9.557, 23.772], [6.878, 4.295, 23.338], [8.054, 7.603, 19.61], [8.9, 9.552, 19.99], [3.523, 4.636, 17.664], [6.18, 8.699, 16.245], [9.153, 4.218, 17.991], [8.126, 4.293, 21.753], [8.17, 9.54, 23.717], [5.405, 4.3, 21.948], [1.628, 7.806, 23.343], [0.155, 0.802, 21.954], [2.866, 0.642, 19.675], [2.876, 7.811, 21.756], [3.694, 2.612, 19.99], [0.92, 2.753, 16.361], [8.126, 0.792, 21.758], [5.405, 7.803, 21.95], [9.396, 2.488, 20.105], [7.992, 4.26, 19.685], [0.153, 7.805, 21.956], [4.29, 2.551, 22.238], [6.876, 7.796, 23.341], [6.946, 5.818, 19.202], [9.177, 1.06, 17.916], [1.626, 0.805, 23.346], [8.175, 6.04, 23.712], [9.541, 2.549, 22.24], [6.823, 2.704, 19.524], [5.729, 2.548, 23.765], [2.921, 9.556, 23.716], [6.21, 6.481, 14.398], [1.474, 1.241, 18.345], [10.435, 2.587, 18.179], [2.54, 1.223, 16.456], [2.271, 4.389, 15.941], [8.601, 7.454, 14.015], [3.785, 8.104, 17.827], [7.972, 0.931, 19.522], [2.876, 4.303, 21.752], [2.926, 6.055, 23.707], [2.924, 2.558, 23.714], [9.543, 6.049, 22.239], [4.245, 9.643, 20.073], [9.312, 7.436, 18.048], [4.08, 6.099, 20.126], [9.539, 9.552, 22.243], [6.875, 0.795, 23.343], [6.387, 8.332, 18.947], [5.732, 6.049, 23.762], [4.293, 6.052, 22.234], [9.36, 5.943, 20.184], [0.155, 4.3, 21.954], [1.048, 4.001, 19.106], [1.695, 9.451, 19.616], [1.631, 4.302, 23.341], [4.289, 9.552, 22.241], [5.728, 9.548, 23.769], [2.876, 0.809, 21.759], [6.244, 4.407, 16.025], [9.91, 7.331, 14.266], [0.079, 8.195, 15.103], [3.83, 0.094, 15.279], [10.377, 10.372, 13.619], [9.744, 2.742, 14.28], [10.486, 9.523, 17.918], [9.062, 9.974, 13.332], [3.5, 2.767, 15.782], [1.144, 10.38, 15.856], [5.426, 2.665, 17.499], [4.351, 6.707, 12.747], [5.437, 6.309, 17.408], [6.566, 0.509, 18.19], [8.666, 5.731, 12.106], [2.766, 5.86, 14.416], [0.163, 6.45, 13.487]]}, "structure_after_r2SCAN": {"cell_angstrom": [10.5, 10.5, 29.0], "elements": "O O Si O O Si O O O O Si Si O Si O O Si Si Si O Si O O O Si Si O O O O Si Si O O O O Si O O O O O Si O Si Si O Si O O O O Si O O O O O O O O Si O Si Si Si O O Si O O O O O Hf O O O O O O Hf Hf Hf Hf O Hf Hf O O O O O O O Hf O Hf O O O O O O Hf O Hf Hf O O Hf O Hf O O O O O Hf Hf Hf O O Hf O O O Hf O O O Hf Hf O O Hf O O O O Hf Hf O O O B O O O Sr Sr B O O Sr Sr Sr O Sr O O", "tags": "10011100110111100111001010010100011010000001010000110001011001111111010121122121211112211111222221211221122211222122111111112222111221221211222211111111111111111", "positions_angstrom": [[0.999, 5.881, 16.64], [4.109, 6.675, 7.357], [1.584, 4.051, 7.881], [1.806, 4.295, 9.506], [5.998, 3.746, 10.726], [2.605, 4.566, 10.886], [2.352, 7.379, 5.604], [8.678, 5.124, 7.498], [3.844, 1.514, 10.202], [8.734, 3.452, 9.593], [1.629, 8.667, 6.325], [6.763, 5.053, 14.628], [3.144, 0.633, 12.64], [1.424, 9.509, 9.175], [8.965, 9.507, 12.08], [1.655, 8.47, 7.951], [7.398, 9.168, 8.414], [3.645, 10.112, 13.848], [9.286, 10.1, 10.623], [2.956, 3.25, 11.78], [3.836, 0.393, 6.182], [2.869, 3.189, 7.413], [4.956, 9.163, 13.513], [0.127, 3.354, 7.716], [1.501, 5.639, 13.504], [7.943, 5.652, 6.134], [7.91, 9.407, 5.314], [0.071, 9.279, 10.012], [6.96, 10.434, 7.493], [10.035, 3.648, 11.883], [5.672, 6.67, 7.777], [6.789, 10.482, 5.873], [5.194, 10.15, 5.632], [1.558, 0.602, 8.74], [5.256, 1.926, 12.401], [5.534, 3.272, 6.539], [0.902, 9.68, 14.646], [0.074, 8.82, 5.837], [6.182, 8.06, 8.473], [6.534, 6.389, 6.446], [7.602, 4.289, 5.261], [2.514, 9.981, 5.93], [3.943, 3.288, 6.183], [2.926, 9.544, 9.877], [9.007, 8.393, 6.039], [6.299, 3.125, 12.192], [3.984, 0.674, 7.788], [2.973, 6.073, 6.351], [8.116, 2.613, 7.164], [3.692, 1.853, 5.428], [7.79, 2.508, 12.035], [1.873, 5.629, 11.892], [9.042, 3.619, 8.012], [3.614, 4.779, 5.529], [7.008, 1.477, 5.228], [6.363, 6.333, 11.241], [8.846, 6.849, 5.487], [1.187, 4.231, 14.159], [7.978, 10.257, 14.101], [8.65, 8.45, 7.638], [5.913, 5.393, 8.745], [3.166, 0.538, 9.158], [9.568, 1.184, 10.65], [9.101, 2.716, 11.02], [3.768, 1.84, 11.792], [5.626, 5.263, 10.33], [2.267, 9.184, 13.9], [3.991, 5.393, 10.572], [7.038, 2.917, 5.998], [7.936, 9.705, 9.812], [1.665, 5.462, 7.102], [6.014, 4.226, 13.343], [0.649, 6.361, 23.84], [8.306, 4.777, 14.273], [3.029, 4.812, 19.641], [8.29, 8.102, 21.832], [5.569, 1.107, 22.027], [1.772, 6.756, 19.34], [8.334, 2.851, 23.786], [4.003, 0.899, 17.896], [0.644, 2.861, 23.845], [5.428, 9.793, 17.972], [3.106, 8.172, 19.692], [0.144, 6.111, 18.372], [6.768, 8.643, 14.495], [0.642, 9.864, 23.847], [7.042, 4.602, 23.413], [8.216, 7.893, 19.695], [9.047, 9.854, 20.058], [3.615, 4.916, 17.716], [6.257, 8.922, 16.274], [9.299, 4.512, 18.05], [8.29, 4.6, 21.828], [8.334, 9.848, 23.792], [5.569, 4.607, 22.023], [1.792, 8.113, 23.418], [0.319, 1.109, 22.029], [3.028, 0.938, 19.739], [3.04, 8.118, 21.831], [3.849, 2.915, 20.021], [1.036, 3.009, 16.42], [8.29, 1.099, 21.833], [5.569, 8.11, 22.025], [9.558, 2.779, 20.173], [8.158, 4.554, 19.767], [0.317, 8.112, 22.031], [4.454, 2.858, 22.312], [7.04, 8.103, 23.416], [7.108, 6.104, 19.296], [9.292, 1.369, 17.983], [1.79, 1.112, 23.421], [8.339, 6.346, 23.786], [9.705, 2.856, 22.315], [6.986, 3.004, 19.613], [5.893, 2.855, 23.84], [3.085, 9.863, 23.791], [6.24, 6.634, 14.338], [1.607, 1.527, 18.42], [10.572, 2.881, 18.264], [2.633, 1.46, 16.496], [2.368, 4.627, 15.988], [8.633, 7.63, 14.084], [3.916, 8.387, 17.902], [8.11, 1.23, 19.602], [3.04, 4.61, 21.827], [3.09, 6.362, 23.782], [3.087, 2.865, 23.789], [9.707, 6.356, 22.314], [4.413, 9.943, 20.126], [9.468, 7.74, 18.126], [4.231, 6.395, 20.179], [9.703, 9.859, 22.318], [7.038, 1.102, 23.418], [6.55, 8.589, 18.99], [5.896, 6.356, 23.837], [4.457, 6.359, 22.309], [9.525, 6.243, 20.249], [0.319, 4.607, 22.029], [1.174, 4.304, 19.19], [1.855, 9.757, 19.718], [1.794, 4.61, 23.416], [4.452, 9.859, 22.316], [5.892, 9.855, 23.844], [3.04, 1.116, 21.834], [6.276, 4.648, 16.08], [9.945, 7.518, 14.327], [0.105, 8.376, 15.178], [3.833, 0.352, 15.234], [10.345, 10.531, 13.691], [9.807, 2.898, 14.376], [10.623, 9.833, 18.054], [9.064, 10.097, 13.332], [3.603, 3.006, 15.858], [1.172, 10.633, 15.894], [5.5, 2.936, 17.649], [4.383, 6.878, 12.716], [5.546, 6.559, 17.552], [6.68, 0.789, 18.299], [8.674, 5.874, 12.179], [2.819, 6.043, 14.376], [0.198, 6.65, 13.521]]}, "run_times": ["melt and quench of 2 cells with the learned potential PET-MAD, 64 runs (161 atoms): 2,542 to 6,473 s each on 4 vCPUs (AMD EPYC, Intel Xeon).", "r²SCAN relaxation, 127 runs (161 atoms): 115 to 875 s each on 16 vCPUs (AMD EPYC, Intel Xeon).", "HSE06 single point, 4 runs (161 atoms): 391 to 465 s each on 16 vCPUs (AMD EPYC)."]}